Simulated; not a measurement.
{"formula": "RbMg2Cd2As3", "space_group": "R-3m", "property": "orbital make-up of the electronic states", "method": {"name": "r²SCAN+rVV10, with Löwdin's projections of the states", "program": "our DFT code", "known_error": "In our tests on 61 crystals, our DFT code and VASP agreed within 0.05 eV on a centre and 1 point on a share nine times in ten, but another choice of orbitals often changes a share by 10 to 60% of itself, and typically moves a centre by 0.1 eV, or by 0.3 for an early metal's d and 0.7 for a metal's p."}, "notes": ["Our DFT code projects the states on free atoms' orbitals, made orthogonal by Löwdin's method, and our own script averages over energy, so counts and shares are approximate.", "A shell's centre is the mean energy of the middle 80% of its filled states, over all its element's atoms, and its marks are the means around their 10% and 90% points. Its count includes its share of the bonds, so a formally empty shell has one too.", "In our tests against measurement (in arXiv:1505.05245 and arXiv:2007.11150), r²SCAN put the d states of Zn and Cd 1.6 to 3.2 eV too high.", "Energies are from the valence-band top, and states are counted down to −17 eV. A shell may have gaps between its marks, so its centre is a mean and needn't be a level. Weight in a distant band can pull a mark far out, and the centre too.", "The shares of the highest filled and the lowest empty state are means over any states that are degenerate with them. Those within 0.3 eV can differ, since a flatter band nearby can outweigh that state.", "These states are calculated without spin–orbit coupling, which would split Rb 4p."], "caution": "Some of these results are doubtful; see the notes after them.", "structure": {"cell": {"a": 4.438, "c": 36.682}, "sites": [["Rb", "3a", 0, 0, 0], ["Mg", "6c", 0, 0, 0.1974], ["Cd", "6c", 0, 0, 0.4143], ["As", "3b", 0, 0, 0.5], ["As", "6c", 0, 0, 0.2679]], "relaxed_in": "r²SCAN+rVV10", "starting_structure": "a calculated one, made by putting other elements into a structure from the Materials Project or the Crystallography Open Database and relaxing it with the learned potential PET-OMat"}, "values": {"filled_shells": {"Rb 4p": {"electrons_per_atom": 6.0, "centre_eV": -11.71, "lower_mark_eV": -12.0, "upper_mark_eV": -11.2}, "Cd 4d": {"electrons_per_atom": 10.0, "centre_eV": -8.75, "lower_mark_eV": -9.1, "upper_mark_eV": -8.2}, "As 4s": {"electrons_per_atom": 1.8, "centre_eV": -10.72, "lower_mark_eV": -11.7, "upper_mark_eV": -6.5}, "As 4p": {"electrons_per_atom": 4.8, "centre_eV": -2.46, "lower_mark_eV": -4.8, "upper_mark_eV": -1.0}}, "shares_within_0.3_eV_of_the_valence_band_top_percent": {"As 4p": 89, "Cd 4d": 5, "the rest": 7}, "shares_within_0.3_eV_of_the_conduction_band_bottom_percent": {"As 4s": 30, "As 4p": 14, "the rest": 56}, "shares_of_the_highest_filled_state_percent": {"As 4p": 90, "Cd 4d": 5, "the rest": 5}, "shares_of_the_lowest_empty_state_percent": {"As 4s": 35, "As 4p": 6, "the rest": 58}}, "ground_state": {"method": "r²SCAN+rVV10", "program": "our DFT code", "energy_above_hull_meV_per_atom": 0, "magnetic_order": "none"}, "notes_on_the_results": {"notes": ["The highest energy at which Rb 4p holds most of the states is −11.53 eV, with no empty range between that and the next filled states.", "The rest of the states lies in shells that aren't named, such as most elements' outer s, or in no orbital, as between the atoms. At the conduction-band bottom it is so large that the named shells are a poor description. Most metals' empty p shells aren't projected on, so their neighbours' counts and shares take in part of that weight.", "The remaining notes are on the crystal's structure and ground state.", "At its size, the gap in r²SCAN+rVV10 is typically 20 to 40% too narrow, by our tests, and can be under half the real one."]}, "run_times": {"this_property": ["Our DFT code, r²SCAN+rVV10 single point with density of states (8 atoms, 8×8×8 k-mesh, 15×15×15 k-mesh for the density of states): 17 s on 16 vCPUs (AMD EPYC)."]}}